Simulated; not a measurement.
{"formula": "HfAu", "space_group": "P4/nmm", "property": "relaxed structure and ground state", "method": {"name": "vdW-DF2", "program": "VASP 6.6.1", "in_general": "The crystal is relaxed with density functional theory in VASP, a plane-wave PAW code, using vdW-DF2, a nonlocal van der Waals functional, with spin. DFT starts from a learned potential's guess (PET-MAD or PET-OMat) where that lies near the starting structure, and from the starting structure too where the guess goes far. A few collinear magnetic orders are tried wherever a moment survives, and the relaxation keeps the starting symmetry unless such an order lowers it. All this is at 0 K, for perfectly ordered crystals, without zero-point energy, spin–orbit coupling or a Hubbard U. VASP gives the energies, forces and stresses, and our own optimiser moves the atoms and the cell, with the stress corrected for the finite cutoff."}, "values": {"volume_Å3_per_atom": 21.2, "density_g_per_cm3": 14.7, "formation_energy_eV_per_atom": -0.507, "band_gap_eV": 0.0, "magnetic_order": "none"}, "structure": {"origin_choice": 2, "cell": {"a": 3.597, "c": 6.556}, "sites": [["Hf", "2c", 0.25, 0.25, 0.1441], ["Au", "2c", 0.25, 0.25, 0.6353]], "relaxed_in": "vdW-DF2", "starting_structure": "a calculated one from the Materials Project", "before_relaxation": {"space_group": "P4/nmm", "origin_choice": 2, "cell": {"a": 3.484, "c": 6.321}, "sites": [["Hf", "2c", 0.25, 0.25, 0.1484], ["Au", "2c", 0.25, 0.25, 0.6286]]}}, "notes_on_the_results": {"notes": ["Relaxed HfAu: space group P4/nmm, 4 atoms in the primitive cell, 21.20 Å³ per atom, 14.70 g/cm³", "Neighbours: Hf has 6 Au (4 at 2.93, 1 at 3.22 and 1 at 3.34 Å) and 8 Hf (4 at 3.17 and 4 at 3.60 Å). Au has 6 Hf (4 at 2.93, 1 at 3.22 and 1 at 3.34 Å) and 4 Au at 3.10 Å.", "Formation energy: −0.507 eV per atom, from hcp Hf (space group P6_3/mmc) and fcc Au (space group Fm-3m).", "Magnetism: no moments. No lower state came from starting with parallel spins.", "Band gap (vdW-DF2): none, so it is a metal. The density of states at the Fermi level, averaged over about 0.1 eV, is 0.52 per eV per atom."]}, "run_times": {"this_calculation": ["VASP, vdW-DF2 single point, 3 runs (4 atoms, light settings): from 29 s (294 k-points) to 50 s (294 k-points, spin-polarised) on 16 vCPUs (AMD EPYC), summing to 2.0 min.", "The learned potential PET-OMat, finite-difference Hessian to precondition DFT's relaxation, 2 runs (4 atoms): 10 s each on 4 vCPUs (Intel Xeon).", "VASP, vdW-DF2 relaxation, 2 runs (4 atoms): 2.1 min (216 k-points, 4 steps) and 3.5 min (1,280 k-points, 3 steps) on 16 vCPUs (AMD EPYC).", "VASP, vdW-DF2 single point with band energies (4 atoms, 512 k-points, bands at 144 k-points): 78 s on 16 vCPUs (AMD EPYC).", "Together these used 2.4 vCPU-hours."]}}